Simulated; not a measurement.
{"formula": "Ba5Rh2", "space_group": "C2/c", "property": "orbital make-up of the electronic states", "method": {"name": "r²SCAN, with Löwdin's projections of the states", "program": "our DFT code", "known_error": "In our tests on 61 crystals, our DFT code and VASP agreed within 0.05 eV on a centre and 1 point on a share nine times in ten, but another choice of orbitals often changes a share by 10 to 60% of itself, and typically moves a centre by 0.1 eV, or by 0.3 for an early metal's d and 0.7 for a metal's p."}, "notes": ["Our DFT code projects the states on free atoms' orbitals, made orthogonal by Löwdin's method, and our own script averages over energy, so counts and shares are approximate.", "A shell's centre is the mean energy of the middle 80% of its filled states, over all its element's atoms, and its marks are the means around their 10% and 90% points. Its count includes its share of the bonds, so a formally empty shell has one too.", "Energies are from the Fermi level, and states are counted down to −12 eV, or −17 for Ba 5p. A shell may have gaps between its marks, so its centre is a mean and needn't be a level. Weight in a distant band can pull a mark far out, and the centre too.", "Densities of states are of both spins, and are converged to about 5%, except beside narrow peaks and in dips. Those at the Fermi level are averaged over about 0.1 eV, so beside a steep edge they take in its tail.", "The rest of the states lies in shells that aren't named, such as most elements' outer s, or in no orbital, as between the atoms. Most metals' empty p shells aren't projected on, so their neighbours' counts and shares take in part of that weight.", "The empty d shell of Ba is projected on for the shares, and not for the counts.", "The d shell of Ba is wide enough to take in part of the neighbours' states, so its weight at the Fermi level can be too high.", "These states are calculated without spin–orbit coupling, which would split Ba 5p."], "values": {"filled_shells": {"Ba 5p": {"electrons_per_atom": 6.0, "centre_eV": -14.02, "lower_mark_eV": -14.4, "upper_mark_eV": -13.7}, "Rh 4d": {"electrons_per_atom": 9.0, "centre_eV": -1.6, "lower_mark_eV": -1.9, "upper_mark_eV": -1.3}}, "states_at_the_fermi_level_per_eV_per_atom": 0.68, "mean_states_per_eV_per_atom_in_ranges_from_the_fermi_level": {"−1.5 to 0 eV": 1.15, "−0.3 to 0 eV": 0.87, "0 to 0.3 eV": 0.61, "0 to 1.5 eV": 1.02}, "shares_at_the_fermi_level_percent": {"Ba 5d": 64, "Rh 4d": 10, "the rest": 26}, "states_at_the_fermi_level_per_eV_per_atom_of_its_element": {"Ba 5d": 0.61, "Rh 4d": 0.24}}, "structure": {"cell": {"a": 17.97, "b": 7.445, "c": 8.2, "beta": 93.37}, "sites": [["Ba", "4e", 0, 0.0484, 0.25], ["Ba", "8f", 0.0902, 0.406, 0.9065], ["Ba", "8f", 0.211, 0.0729, 0.3345], ["Rh", "8f", 0.1089, 0.2293, 0.5744]], "relaxed_in": "r²SCAN", "starting_structure": "a calculated one from the Open Quantum Materials Database"}, "ground_state": {"method": "r²SCAN", "program": "our DFT code", "energy_above_hull_meV_per_atom": 44, "magnetic_order": "none"}, "notes_on_the_results": {"notes": ["Within 1.5 eV of the Fermi level the density of states, per eV and atom and averaged over about 0.1 eV, is highest (4.39) at the lower end of that range. Within 1.5 eV of the Fermi level it is lowest (0.11) at −0.85 eV."]}, "run_times": {"this_property": ["Our DFT code, r²SCAN single point with density of states, 2 runs (14 atoms, 5×5×5 k-mesh, 800-point k-mesh for the density of states): 84 s to 1.8 min each on 16 vCPUs (AMD EPYC).", "Of these, the runs added for the analysis of the shells (methods run: r²SCAN) used 22 vCPU-minutes.", "Of these, the runs added for the analysis of the Fermi level (methods run: r²SCAN) used 28 vCPU-minutes.", "A calculation may also rest on runs that weren't added for it."]}}